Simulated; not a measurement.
{"step": "SiH3N(CH3)2* → SiH2N(CH3)2* + H*", "covered_by": "Cl*, 12 in the cell, or 7.9 a nm²", "face": "TaSi₂(10-12)", "about": "Part of a network of reactions for the thermal atomic layer deposition of TaSi2 on itself. The slab was cut from the crystal at rev-vdW-DF2's lattice (a = 4.800, c = 6.586 Å), and is 7.6 Å thick, with its lowest 52% of atoms held and Si outermost. In rev-vdW-DF2 it had the lowest surface energy of 24 endings of 6 low-index faces that aren't polar, each in its smallest cell, at chemical potentials midway between those of the film's equilibria with its two neighbouring solids. In rev-vdW-DF2's tests of this slab with Cl, CO and an adatom, a finer k-mesh than the energies' moved an energy of adsorption by up to 0.009 eV (0.6%), a wider cell (where the site was the same) by 0.01 eV (0.7%), and more held layers by 0.06 eV (3.8%), where the percentages are of those energies' mean size.", "method": "Plane-wave PAW DFT in our DFT code. rev-vdW-DF2 made the structures and vibrations, from starts that learned potentials proposed, and r²SCAN+rVV10, optB88-vdW and RPBE are single points on those structures. optB88-vdW is close kin to rev-vdW-DF2, so their agreement shows little. RPBE has no dispersion, so it binds large fragments too weakly, to the slab and to each other. A star marks what is adsorbed. Energies are electronic, with no zero-point energy unless they say so. PET-MAD ran with D3 dispersion. The slab is Ta27Si60, with its lowest 45 atoms held, in a cell of 1.53 nm² by 25 Å, with a dipole correction. Its k-mesh is 2×2 shifted for structures and 3×3 shifted for energies, which are extrapolated from a Gaussian smearing of 0.2 eV. Each energy had a search for lower electronic states. rev-vdW-DF2's also tested for a magnet, and the other methods have spin only where it found one. In a bond or a structure the slab's atoms are marked (s) and the layer's (l), and z is from the slab's highest atom under the layer alone. Atoms count as bonded within 1.22 times the sum of their covalent radii plus 0.1 Å, and hollows of different stacking aren't told apart. Wavenumbers are with the slab held still, so by the reduced mass the stretch of a bond to one of its atoms is too low, by up to about half where that atom is much the lighter. The layer is held still too, so the stretch of a heavy atom's bond to one of its light atoms can be several times too low. The layer's copies are spectators, and whatever the equation names is added to them. Every structure has that same count, which stay whole on the slab but are arranged anew, and its energy is taken against the layer alone, as its own search arranged it, which needn't be the lowest way. What is added can squeeze the spectators into the rest of a small cell, which can cost more than on a wide face at this coverage. Only a metal atom that is added, bare or in a complex, may bond to spectators, and not if one of its ligands is their like. Any other bond to one counts as another species, and so as another step. Whether such a layer would form, or last at a process's temperature, isn't tested here. Each reactant and product is at its lowest found, in a cell of its own with the whole layer. But SiH3N(CH3)2* was sought by landing the free molecule, so a lower form may lie behind a barrier. A path may pass through such a form, and the values still count from the given one.", "the_layer_alone_in_rev-vdW-DF2": {"copies_by_their_bonds": {"Cl to 1 Si and 1 Ta": 6, "Cl to 1 Si": 5, "Cl to 2 Ta": 1}, "it_rebuilds_the_face": "It moves atoms of the slab by up to about 1.3 Å."}, "search": "The learned potential PET-MAD began 18 scans and 40 guesses with the bonds half made, tried tops in 64 further arrangements of the spectators, and refined the lowest. DFT tried 2 of its lowest paths, and a lower one may exist. Moves between sites, of the spectators too, are taken to be faster than the step.", "known_errors": ["Against 15 barriers of small molecules on Ru, Rh, Ir and NiAl, derived from measurements (three are those of functionals that match molecular beams, one of them RPBE), the mean absolute error was 0.41 eV (46% of the mean size) in rev-vdW-DF2, 0.50 (55%) in r²SCAN+rVV10, 0.35 (39%) in optB88-vdW and 0.16 (18%) in RPBE. On average rev-vdW-DF2 put the 7 from the gas 0.56 eV (77%) too low, the 5 splittings on the surface 0.29 eV (31%) too low and the 3 recombinations 0.28 eV (22%) too high. In rev-vdW-DF2, 29 differences between them of over 0.2 eV (0.87 on average) were 58% off, and 86% had the right sign. So rev-vdW-DF2 missed our pass mark (0.2 eV and 25%, with differences under 50% off and 85% right in sign). RPBE met it. Trends between faces are barely tested. No measured case had a halogen, a precursor or a large ligand, or was on Mo or a silicide.", "That check is of clean faces. Among spectators only two values were checked, water's binding among O on Ru and CO's barrier to burning among O on Rh (with 0.44 of a layer, against the measured 0.5), and the mean absolute error was 0.18 eV (20% of the mean size) in rev-vdW-DF2, 0.33 (37%) in r²SCAN+rVV10, 0.18 (21%) in optB88-vdW and 0.27 (30%) in RPBE. These are too few for a pass.", "A lower arrangement may exist. A fragment that is no step's reactant has seldom had such a start.", "Of 161 random states and tops on covered faces, a search twice as long from another seed found one lower by over 0.1 eV for 29 (18%), by 1.12 eV at most, and only a higher one for 25. It found one for 1 of the 2 that had none.", "In 14 random cases with no spin in the narrower cells, VASP's r²SCAN+rVV10 gave the saddles' heights over their two ends within 0.008 eV of this program's on average (1.0% of their mean size), and 0.04 eV at worst."], "outcome": "The top is a saddle that was converged on DFT's forces, with a negative curvature along its mode. DFT relaxations from its two sides gave the structures before and after it. Those could stop at 0.05 eV/Å, so either may be a shelf and no true minimum.", "top_above_the_reactants_eV": {"covered": {"rev-vdW-DF2": 0.12, "r²SCAN+rVV10": 0.05, "optB88-vdW": 0.14, "RPBE": 0.22, "range": "0.17 eV, 128% of their mean size (0.09 eV without RPBE)"}, "clean": {"rev-vdW-DF2": 0.1, "r²SCAN+rVV10": 0.1, "optB88-vdW": 0.12, "RPBE": 0.13}}, "top_above_the_free_molecule_eV": {"covered": {"r²SCAN+rVV10": -0.53, "optB88-vdW": -0.46, "RPBE": 1.3, "signs": "differ, but only by RPBE's"}, "clean": {"rev-vdW-DF2": -1.55, "r²SCAN+rVV10": -1.73, "optB88-vdW": -1.36, "RPBE": -0.38}}, "rise_of_the_top_from_the_clean_face_eV": {"r²SCAN+rVV10": 1.19, "optB88-vdW": 0.9, "RPBE": 1.69, "signs": "agree"}, "rates": {"about": "By transition-state theory, at kT/h over the highest in free energy of the top and the two sides, with no tunnelling, diffusion or count of equivalent paths. Where two fragments meet, a constant is per site, and is to be multiplied by both coverages. The adsorbate's atoms vibrate harmonically on a rigid slab, with imaginary modes and those under 50 cm⁻¹ raised to that, which understates the entropy of what is loosely bound. They leave out the layer's own vibrations and the entropy of its arrangements. The products apart have no energy here, so no rise to them is counted.", "°C": [200, 300, 400], "forward": {"rev-vdW-DF2_zero_point_change_to_the_top_eV": -0.06, "rev-vdW-DF2_prefactor_over_the_top_at_300_°C_per_s": "1.8e+13", "log10_rate_constant_per_s": {"rev-vdW-DF2": [12.6, 12.7, 12.9], "r²SCAN+rVV10": [13.0, 13.1, 13.1], "optB88-vdW": [12.3, 12.6, 12.7], "RPBE": [11.5, 11.9, 12.1], "range": [1.5, 1.2, 1.0], "range_without_RPBE": [0.7, 0.5, 0.4]}}, "from_the_gas": {"about": "Of an ideal gas that is trapped at every collision, and then either leaves or takes this step, on 15 sites a nm². It assumes a free way to where the path begins, which may be a ready hole in the layer, so the real chance may be orders of magnitude lower.", "collisions_per_site_and_s_at_10_Pa": [9300.0, 8500.0, 7800.0], "log10_chance_per_collision_if_the_way_in_is_free": {"rev-vdW-DF2": [-1.1, -2.0, -2.5], "r²SCAN+rVV10": [-1.5, -2.3, -2.9], "optB88-vdW": [-2.0, -2.7, -3.2], "RPBE": [-20.8, -18.2, -16.4], "range": [19.7, 16.2, 13.9], "range_without_RPBE": [0.9, 0.7, 0.7]}}}, "in_rev-vdW-DF2": {"apart": {"SiH3N(CH3)2*": "N to 1 Si; Si to 1 Si and 2 Ta; H to 1 Ta (×2)"}, "along_the_path": {"before": {"eV_against_the_top_on_the_structures_mesh": -0.11, "parting_Si10–H13_Å": 1.73, "bonded": "N to 1 Si; Si to 1 Si and 2 Ta; H to 1 Ta (×2)"}, "top": {"eV_against_the_top_on_the_structures_mesh": 0.0, "parting_Si10–H13_Å": 2.29, "bonded": "N to 1 Si; Si to 1 Si and 2 Ta; H to 1 Ta (×2)"}, "after": {"eV_against_the_top_on_the_structures_mesh": -0.03, "parting_Si10–H13_Å": 2.7, "bonded": "N to 1 Si; Si to 1 Si and 2 Ta; H to 1 Ta; H to 1 Si and 1 Ta"}}, "at_the_top": {"bonds_to_the_slab_Å": {"N5–Si(s)": [1.96], "Si10–Si(s)": [2.48], "Si10–Ta(s)": [2.61, 2.65], "H11–Ta(s)": [1.85], "H13–Ta(s)": [1.82]}, "own_bonds_Å": {"C1–N5": 1.49, "N5–C6": 1.49, "N5–Si10": 1.9, "Si10–H11": 1.68, "Si10–H12": 1.49}, "bader_charge_e": -0.7, "bader_charges_e": {"C1": 0.28, "N5": -1.5, "C6": 0.29, "Si10": 1.54}, "work_function_eV": {"the_layer_alone": 5.36, "with_it": 4.89}, "wavenumbers_cm-1": "349i 117 145 179 206 231 260 291 316 341 358 454 476 545 618 662 774 888 997 1075 1100 1141 1192 1204 1387 1414 1420 1430 1442 1451 1611 1714 2171 2933 2943 3017 3019 3071 3087", "to_the_nearest_spectators_Å": ["H3–Cl(l) 2.33", "H9–Cl(l) 2.63", "H8–Cl(l) 2.96"], "structure_Å": "C1 0.00 0.00 2.71; H2 0.86 0.58 3.07; H3 -0.75 0.68 2.30; H4 -0.44 -0.56 3.55; N5 0.42 -1.00 1.70; C6 1.37 -1.92 2.37; H7 0.84 -2.56 3.09; H8 2.13 -1.32 2.90; H9 1.88 -2.56 1.64; Si10 -1.14 -1.74 0.90; H11 -0.24 -3.15 0.82; H12 -1.96 -2.01 2.12; H13 -1.60 0.43 0.34; Si(s) 0.87 -0.80 -0.20; Ta(s) -1.51 -0.32 -1.31; Ta(s) -0.15 -3.17 -1.03; Cl(l) -1.16 2.83 1.50; Cl(l) 1.85 -5.16 2.04; Cl(l) 4.29 -0.52 1.04"}}, "notes": ["In RPBE the reactant lies above the free molecule at this structure, so barriers and rates from that state mean little there."], "doubts": ["The barrier to getting through the layer from the gas has no estimate here, and may be what limits this step.", "Some of these results are doubtful; see the notes after them."], "notes_on_the_results": {"doubts": ["SiH3N(CH3)2*, with the layer, moves an atom of the slab by about 1.32 Å, so it doesn't simply lie on the face as that was cut.", "In rev-vdW-DF2 1 of 5 starts of SiH3N(CH3)2* didn't stay as they were. The lowest of those moved an atom of the surface by 2.2 Å, 0.11 eV below the given state, which may be short-lived.", "On PET-MAD 13 of 112 starts of SiH3N(CH3)2* broke up, so it may split where it reaches the slab, as most of those starts put it in a ready hole in the layer. Its state is only the lowest that stayed whole.", "In rev-vdW-DF2 1 of 3 starts of SiH3N(CH3)2* on the clean face didn't stay as they were. The lowest of those became SiH2N(CH3)2* + H*, 0.13 eV above the given state, which may be short-lived.", "The top, with the layer, moves an atom of the slab by about 1.35 Å, so it doesn't simply lie on the face as that was cut."]}, "run_times": ["a search for a fragment's layers with the learned potential PET-MAD (108 atoms): 3,490 s on 16 vCPUs (AMD EPYC).", "anneals by molecular dynamics, and relaxations with a learned potential, and not DFT (99 atoms): 97 s on one shared H100.", "relaxations with a learned potential, and not DFT (99 atoms): 2 s on one shared H100.", "rev-vdW-DF2 relaxation of a slab in our DFT code, 5 runs (99 atoms): 101 to 255 s each on 16 vCPUs (AMD EPYC).", "rev-vdW-DF2 single point on a slab in our DFT code, with a search for lower electronic states, 3 runs (99 to 112 atoms): 71 to 487 s each on 16 vCPUs (AMD EPYC, Intel Xeon).", "a search for a fragment's poses with the learned potential PET-MAD (100 atoms): 940 s on 16 vCPUs (AMD EPYC).", "a search for a step's saddles with the learned potential PET-MAD, 2 runs (100 to 112 atoms): 692 to 1,360 s each on 16 vCPUs (Intel Xeon).", "a search for a fragment's poses among spectators with the learned potential PET-MAD (112 atoms): 2,951 s on 16 vCPUs (Intel Xeon).", "rev-vdW-DF2 search for a saddle and its ends in our DFT code, with the learned potential PET-MAD choosing the steps (112 atoms): 1,403 s on 16 vCPUs (Intel Xeon).", "r²SCAN+rVV10 single point on a slab in our DFT code, with a search for lower electronic states, 2 runs (99 to 112 atoms): 269 to 283 s each on 16 vCPUs (AMD EPYC).", "optB88-vdW single point on a slab in our DFT code, with a search for lower electronic states, 2 runs (99 to 112 atoms): 110 to 115 s each on 16 vCPUs (AMD EPYC).", "RPBE single point on a slab in our DFT code, with a search for lower electronic states, 2 runs (99 to 112 atoms): 57 to 92 s each on 16 vCPUs (AMD EPYC).", "rev-vdW-DF2 force constants of an adsorbate by finite differences in our DFT code, 3 runs (112 atoms): 539 to 853 s each on 16 vCPUs (AMD EPYC, Intel Xeon)."]}